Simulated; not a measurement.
{"formula": "Ru2Si3", "space_group": "Pbcn", "property": "core-level shift in X-ray photoemission", "of": {"line": "Si 2p", "reference": "silicon, in space group 227"}, "method": {"name": "r²SCAN without spin–orbit coupling, with a core electron taken out of one atom in a supercell of 80 atoms, and the valence electrons relaxed (ΔSCF). Our own script subtracts the reference crystal's result", "program": "VASP 6.6.1, with our DFT code and pydefect 0.10.1 for a charged supercell's images", "known_error": "In our tests on 31 lines of mostly covalent crystals with a gap and no oxygen or halogen, it missed the measured shifts by 0.3 eV on average, usually too high, and by about 0.9 in diamond, AlN and ZnS, while in ionic oxides most shifts were about 1 eV too high."}, "notes": ["The hole leaves the supercell charged. The screening part includes a correction of +0.11 eV for its periodic images, with the electrons' permittivity of 18.0 to 20.0 that our DFT code gives in r²SCAN.", "Counted from the valence band's top, as the known error's measurements of such crystals are too, a shift tells as much of that top as of the atom's charge. Counted from the Fermi level, as most spectra are, the line would lie higher by up to that top's real distance from the conduction band. The top is r²SCAN's, whose error differs between kinds of state, so a small shift between two crystals with unlike tops may be the functional's.", "The reference is counted from its valence band's top, so the shift is higher than it would be from its Fermi level, by up to its gap. The reference's hole is corrected for its periodic images, and that is subtracted with it.", "The sites of Si are numbered as the structure lists them, and a value without a site is the mean over its atoms.", "A positive shift is a higher binding energy than the reference's. The initial-state part is from the level's depth in the ground state, and the screening part is positive where the hole is screened less well than in the reference. Satellites, vibrations and surfaces are left out.", "The level's depth is from the crystal's own cell, and the screening part from two runs of the supercell with the same settings, with the hole and without. There the hole's atom is a species of its own, and the others may have softer PAW files.", "The reference was calculated at its measured structure.", "The remaining notes are on the crystal's structure and ground state.", "In an intermetallic compound, boride, carbide or silicide of a transition metal, the gap in r²SCAN can be too wide as well as too narrow."], "caution": "The crystal's structure or ground state is in some doubt; see the notes after the results.", "values": {"binding_energy_from_the_valence_band_top_eV": 99.33, "binding_energy_shift_eV": 0.54, "initial_state_part_eV": 0.63, "screening_part_eV": -0.09, "binding_energy_from_the_valence_band_top_by_site_eV": {"Si1": 99.27, "Si2": 99.28, "Si3": 99.45}, "binding_energy_shift_by_site_eV": {"Si1": 0.48, "Si2": 0.48, "Si3": 0.66}, "initial_state_part_by_site_eV": {"Si1": 0.56, "Si2": 0.59, "Si3": 0.75}, "screening_part_by_site_eV": {"Si1": -0.08, "Si2": -0.1, "Si3": -0.08}, "counted_from": "the valence band's top", "reference_counted_from": "the valence band's top"}, "structure": {"cell": {"a": 11.084, "b": 8.946, "c": 5.536}, "sites": [["Ru", "4c", 0, 0.0399, 0.25], ["Ru", "4c", 0, 0.5761, 0.25], ["Ru", "8d", 0.2456, 0.1877, 0.2372], ["Si", "8d", 0.0739, 0.2062, 0.9428], ["Si", "8d", 0.1328, 0.3972, 0.3964], ["Si", "8d", 0.1792, 0.0631, 0.5869]], "relaxed_in": "r²SCAN", "starting_structure": "a calculated one from the Materials Project"}, "ground_state": {"method": "r²SCAN", "program": "our DFT code", "energy_above_hull_meV_per_atom": 0, "magnetic_order": "none"}, "notes_on_the_results": {"notes": ["The remaining notes are on the crystal's structure and ground state.", "Learned potentials relaxed some other structures of this formula and put them higher, and DFT didn't calculate them, so one may still be lower."]}, "run_times": {"this_property": ["Our DFT code, r²SCAN DFPT permittivity and Born charges with their ground state (40 atoms, 60 k-points, 160-point k-mesh for the density and further k-points of its own for the field's response): 4.5 min on 16 vCPUs (AMD EPYC).", "Our DFT code, r²SCAN DFPT permittivity and Born charges with their ground state (2 atoms, 9×9×9 k-mesh, further k-points of its own for the field's response): 3 s on 4 vCPUs (AMD EPYC).", "pydefect, image-charge correction, 2 runs: 1 to 2 s each on 4 vCPUs (AMD EPYC).", "Its runs, timed or not, include those on its reference."]}}